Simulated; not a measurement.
{"formula": "Ba3Mg2Cu2P4", "space_group": "P-3m1", "property": "lattice thermal conductivity", "of": {"temperature_K": 600}, "method": {"name": "the phonons' Boltzmann equation with three-phonon, four-phonon and isotope scattering, and wave-like tunnelling between branches, on forces from r²SCAN", "program": "The DFT code, phono3py 4.13 and FourPhonon 1.3, with our own scripts for the force constants", "known_error": "In our test of r²SCAN near 300 K on 7 crystals with such strongly damped phonons, it was typically a factor of 1.4 from the measured value, and mostly too low."}, "notes": ["The crystal is taken as perfectly ordered, and any mixing of its elements on one kind of site, as in a solid solution, would usually lower the conductivity, and greatly if their masses differ widely.", "The conductivity is a mean over directions, for the perfect lattice as it is at 0 K, whether or not that survives to this temperature.", "The force constants were fitted to the forces in 92 randomly displaced supercells, without the long-range forces of Born charges, for which the crystal's gap in r²SCAN is too narrow.", "The strongest bonds set the cubic forces' share, which says little of a loosely held atom.", "The carriers' medians are weighted by the heat that each mode carries, and that of the free path needn't be the product of the other two. These medians follow whichever modes still carry the heat, so more scattering can raise them.", "Branches are counted from the lowest at each wavevector.", "The phonons' mesh has 675 wavevectors, and a listed mode's share of the heat is that of all its equivalent wavevectors together. The modes nearest Γ also stand for the longer waves that the mesh misses, so their shares, and those of the lowest frequencies, depend on the mesh.", "Tunnelling between branches is in the conductivity, and is left out of the shares of the heat and of the medians.", "An element's sites are numbered in the order in which the structure lists them.", "Wavevectors q are in the reciprocal axes of the conventional cell."], "caution": "Some of these results are doubtful; see the notes after them.", "values": {"conductivity_W_per_m_K": 1.3, "conductivity_by_axis_W_per_m_K": {"a": 1.4, "b": 1.4, "c": 1.1}, "isotopically_pure_conductivity_W_per_m_K": 1.3, "conductivity_in_100_nm_grains_W_per_m_K": 1.1, "conductivity_by_axis_within_one_100_nm_grain_W_per_m_K": {"a": 1.3, "b": 1.3, "c": 0.87}, "frequency_below_which_heat_is_carried_in_100_nm_grains_cm-1": {"50%": 73, "90%": 211}, "percent_of_heat_by_the_lowest_three_branches_in_100_nm_grains": 35, "lattice_thermal_diffusivity_mm2_per_s": 0.79, "isochoric_heat_capacity_MJ_per_m3_K": 1.69, "heat_carriers": {"median_free_path_nm": 7.0, "median_speed_km_per_s": 2.4, "median_lifetime_ps": 3.4, "percent_of_heat_capacity_that_carries_half_the_heat": 1.7}, "frequency_below_which_heat_is_carried_cm-1": {"50%": 64, "90%": 206}, "percent_of_heat_by_frequency_cm-1": {"0 to 25": 10, "25 to 50": 31, "50 to 75": 17, "75 to 100": 10, "100 to 125": 4, "125 to 150": 4, "150 to 175": 4, "175 to 200": 6, "200 to 225": 7, "225 to 250": 1, "over 250": 5}, "percent_of_heat_by_branch": {"1": 11, "2": 17, "3": 13, "4": 4, "5": 9, "6": 3, "7 to 33": 42}, "modes_that_carry_the_most_heat": [{"branch": 3, "at": "q = (0, 0, 1/3)", "equivalent_wavevectors": 2, "frequency_cm-1": 31, "speed_km_per_s": 4.7, "lifetime_ps": 28, "percent_of_heat": 5.5}, {"branch": 2, "at": "q = (1/15, 0, 0)", "equivalent_wavevectors": 6, "frequency_cm-1": 18, "speed_km_per_s": 3.0, "lifetime_ps": 28, "percent_of_heat": 5.0}, {"branch": 3, "at": "q = (1/15, 0, 0)", "equivalent_wavevectors": 6, "frequency_cm-1": 29, "speed_km_per_s": 4.6, "lifetime_ps": 7.2, "percent_of_heat": 3.1}, {"branch": 1, "at": "q = (1/15, 0, 0)", "equivalent_wavevectors": 6, "frequency_cm-1": 17, "speed_km_per_s": 2.7, "lifetime_ps": 18, "percent_of_heat": 2.7}, {"branch": 5, "at": "q = (1/15, 0, 1/3)", "equivalent_wavevectors": 6, "frequency_cm-1": 44, "speed_km_per_s": 4.3, "lifetime_ps": 7.3, "percent_of_heat": 2.7}, {"branch": 5, "at": "q = (0, 1/15, 1/3)", "equivalent_wavevectors": 6, "frequency_cm-1": 43, "speed_km_per_s": 3.2, "lifetime_ps": 8.8, "percent_of_heat": 1.8}, {"branch": 2, "at": "q = (1/15, 0, 1/3)", "equivalent_wavevectors": 6, "frequency_cm-1": 25, "speed_km_per_s": 2.7, "lifetime_ps": 12, "percent_of_heat": 1.7}, {"branch": 5, "at": "q = (1/15, 1/15, 1/3)", "equivalent_wavevectors": 12, "frequency_cm-1": 58, "speed_km_per_s": 3.9, "lifetime_ps": 3.3, "percent_of_heat": 1.5}], "heat_capacity_weighted_anharmonic_linewidth_percent_of_frequency": 5.6, "cubic_forces_at_classical_thermal_displacements_percent_of_harmonic": 28, "four_phonon_percent_of_heat_carrying_phonons_scattering": 13, "tunnelling_percent_of_conductivity": 12}, "structure": {"cell": {"a": 4.276, "c": 16.753}, "sites": [["Ba", "1a", 0, 0, 0], ["Ba", "2c", 0, 0, 0.2706], ["Mg", "2d", "1/3", "2/3", 0.4442], ["Cu", "2d", "1/3", "2/3", 0.8645], ["P", "2d", "1/3", "2/3", 0.1353], ["P", "2d", "1/3", "2/3", 0.6018]], "relaxed_in": "r²SCAN", "starting_structure": "a calculated one, made by putting other elements into a structure from the Materials Project or the Crystallography Open Database and relaxing it with the learned potential PET-OMat"}, "ground_state": {"method": "r²SCAN", "program": "dft", "energy_above_hull_meV_per_atom": 8, "magnetic_order": "none"}, "notes_on_the_results": {"notes": ["The conductivity would be 15% higher without four-phonon scattering, and unchanged in the relaxation-time approximation.", "Our own correction for the longest sound waves, which phono3py's mesh samples poorly, gives 11% of the conductivity.", "The grains' walls are taken to scatter every phonon. The conductivity in grains includes 0.17 W/(m K) of tunnelling, which was calculated again with the walls' scattering added to the modes' widths. The values by axis within one grain include tunnelling.", "Tunnelling isn't calculated again for the mean values without four-phonon scattering and with one isotope of each element, but is held at 0.16 W/(m K).", "By the fitted force constants, the lowest optical mode at Γ is 52 cm⁻¹, moving the atoms mostly perpendicular to c, with 72% of its kinetic energy on Ba (72% on Ba2) and 19% on Cu; and the lowest mode of the waves that double the cell, at A, is 29 cm⁻¹, moving the atoms mostly perpendicular to c, with 60% of its kinetic energy on Ba (60% on Ba2), 19% on P (15% on P2) and 12% on Mg. Under 40 cm⁻¹ the fit can be off by tens of cm⁻¹, and can hide a weak instability. A mode can be low because its atoms are heavy, so these shares needn't show which atom is held most loosely.", "At 600 K its phonons are strongly damped. Heat then also shifts their frequencies, which is left out, and can change the value by a third or more.", "A separate calculation of its harmonic spectrum, by frozen waves, found no imaginary mode at its own wavevectors.", "The remaining notes are on the crystal's structure and ground state.", "In r²SCAN, a gap as narrow as this crystal's is often half the real one, or less."]}, "run_times": {"this_property": ["Drawing of randomly displaced supercells: 1 s on 4 vCPUs (Intel Xeon).", "r²SCAN single point, 96 runs: from 20 s (44 atoms, 18 k-points) to 71 s (55 atoms, 24 k-points) on 16 vCPUs, summing to 52 min.", "phono3py and FourPhonon, phonon Boltzmann transport with three-phonon scattering and randomly sampled four-phonon processes, after a fit of force constants to given forces (11 atoms, 675 three-phonon q-points): 2.6 min on 16 vCPUs (AMD EPYC).", "Together these used 15 vCPU-hours."]}}